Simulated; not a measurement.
{"formula": "RbErS2", "space_group": "R-3m", "property": "electric field gradients and quadrupole couplings", "method": {"name": "r²SCAN+rVV10", "program": "our DFT code", "known_error": "In our tests on 74 crystals, 83 quadrupole couplings of various elements lay typically 10% from the measured ones, and within 25% four times in five, though small ones can be far off."}, "notes": ["The gradients are for atoms at rest. Vzz is the tensor's principal value of largest size. A coupling is the size of eQVzz/h, for the isotope's tabulated quadrupole moment Q (Stone, IAEA, INDC(NDS)-0833, 2021).", "Any hyperfine field from the 4f moments of Er is left out.", "The remaining notes are on the crystal's structure and ground state.", "Er is calculated as trivalent, with its 4f electrons held in the core, so their moment and levels are left out. Its PAW file is pslibrary's, regenerated with an added f projector that was set by agreement with VASP.", "The gap in r²SCAN+rVV10 is usually too narrow, but the 4f levels that are left out, above all Pr's and Tb's, can really lie inside a wide gap, and make the real one narrower still."], "structure": {"cell": {"a": 3.998, "c": 22.811}, "sites": [["Rb", "3a", 0, 0, 0], ["Er", "3b", 0, 0, 0.5], ["S", "6c", 0, 0, 0.2307]], "relaxed_in": "r²SCAN+rVV10", "starting_structure": "a measured one from the Crystallography Open Database"}, "values": {"sites": {"Rb": {"Vzz_1e21_V_per_m2": -7.43, "asymmetry": 0.0, "Vzz_axis": "along c", "isotope": "87Rb", "quadrupole_coupling_size_MHz": 24.0, "highest_NQR_line_MHz": 12.0}, "Er": {"Vzz_1e21_V_per_m2": null}, "S": {"Vzz_1e21_V_per_m2": -0.173, "asymmetry": 0.0, "isotope": "33S", "quadrupole_coupling_size_MHz": 0.291, "highest_NQR_line_MHz": 0.145}}}, "ground_state": {"method": "r²SCAN+rVV10", "program": "our DFT code", "energy_above_hull_meV_per_atom": 0, "magnetic_order_without_4f_moments": "none"}, "notes_on_the_results": {"notes": ["In 10²¹ V/m², Vzz comes out as +4.29 (asymmetry 0.00) at Er. That isn't given as a value, since the 4f electrons are frozen as a round shell, which leaves out their own gradient."]}, "run_times": {"this_property": ["Our DFT code, r²SCAN+rVV10 single point with electric field gradients (4 atoms, 400 k-points): 6 s on 4 vCPUs (AMD EPYC)."]}}